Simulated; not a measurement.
{"material": "amorphous C₈₆H₁₄ at 2.292 g/cm³", "family": "covalent amorphous films", "design": {"base": "C", "second": "H", "second_percent": 14, "third": null, "third_percent": 0, "fourth": null, "fourth_percent": 0, "packing": 72}, "nominal_atomic_percent": {"C": 86.0, "H": 14.0}, "method": "One cell of this glass, which learned potentials quenched from the melt and DFT then relaxed. One cell's values scatter about the glass's. Springs hindered gas molecules from forming while it was hot, and where there is Si they also hinder any O from bonding to C or H. The density is an input. So fast a quench leaves far more dangling bonds than a real film has, and the composition may really crystallise or unmix. VASP then calculated the cells in r²SCAN+rVV10 at one k-point, without spin. A cell counts as relaxed if no force is over 0.15 eV/Å. A learned potential proposes how the ions follow a strain or a field, and directions in which it slides are pinned. That can leave one cell's modulus a fifth too high. The moduli are Voigt's averages, an upper bound. Neighbours are counted within 0.4 Å of the sum of their covalent radii but not across four-membered rings, and their means are over the atoms other than hydrogen. The mean bond length averages each kind of bond's median, and leaves out bonds to hydrogen. The formation energy is from the elements' crystals and molecules, whose runs had their own cutoff and k-meshes, with no correction. The electrons' responses are plain r²SCAN's. The spectrum is of independent electrons on a finer mesh, with the empty bands raised by HSE06's shift. The index is at 633 nm, from ε∞ in a finite field, with that spectrum's dispersion. A defect's absorption can pull a cell's index below √ε∞.", "check_against_measurements": {"summary": "Against measurements on deposited films, at their measured densities, this method's mean error, and its root-mean-square error in a change, were: Young's modulus 15% high and 31% (9 cases, and 4 with no value); index 31% high and 76% (10 cases, and 7 with no value); dielectric constant κ 4% low and 23% (13 cases, and 1 with no value). Over amorphous materials of all sorts, they were 1% high and 2% for 50 bond lengths, and 1% high and 13% for 53 coordination numbers. The index did no better than predicting no change. No formation energy or thermal conductivity was compared.", "properties": {"Young's modulus": {"bar": "missed, with an error in a change of 31%, against a bar of 22% and 143% for predicting no change", "least_change_taken_as_resolved": "37%"}, "dielectric constant κ": {"bar": "missed, with an error in a change of 23%, against a bar of 15% and 40% for predicting no change", "least_change_taken_as_resolved": "27%"}, "mean bond length": {"bar": "missed, with an error in a change of 2.7% among films, against a bar of 2% and 22% for predicting no change", "least_change_taken_as_resolved": "4%"}, "mean coordination number": {"bar": "missed, with an error in a change of 13% (15% among films), against a bar of 10% and 69% for predicting no change", "least_change_taken_as_resolved": "17%"}}, "failed": {"refractive index": "an error in a change of 76%, against a bar of 3.5% and 18% for predicting no change"}}, "atoms_in_the_cell": {"C": 98, "H": 16}, "density_g_per_cm3": 2.292, "youngs_modulus_gpa": 262.884, "mean_coordination": 3.184, "mean_bond_length_angstrom": 1.454, "formation_energy_ev_per_atom": 0.496, "pressure_gpa": 4.596, "bulk_modulus_gpa": 184.626, "shear_modulus_gpa": 104.097, "hse06_gap_between_levels_at_gamma_ev": 0.912, "failures": ["It gave no response to a field. Its ε∞ was very uneven or far too large, as a level in the gap can make it, and is left out."], "structure_from_the_learned_potential": {"cubic_cell_side_angstrom": 9.526, "positions_angstrom": {"C": [[8.713, 4.794, 7.173], [2.498, 9.089, 9.265], [4.464, 2.513, 4.913], [8.386, 3.182, 1.889], [1.661, 2.061, 5.693], [7.01, 3.135, 5.451], [6.421, 3.457, 7.758], [3.419, 9.497, 3.343], [2.982, 5.677, 4.321], [5.22, 0.065, 7.241], [0.059, 1.283, 7.814], [0.078, 1.629, 4.291], [8.789, 5.828, 4.565], [0.596, 6.479, 4.266], [6.135, 7.1, 2.129], [6.332, 5.589, 1.912], [0.966, 4.052, 4.06], [4.878, 7.375, 3.058], [3.597, 2.77, 7.315], [3.042, 4.401, 0.764], [0.173, 7.551, 9.309], [0.278, 6.892, 8.104], [8.599, 0.938, 8.923], [6.93, 2.117, 4.463], [9.191, 7.667, 0.889], [3.677, 5.473, 9.475], [7.438, 7.554, 2.95], [9.427, 5.58, 8.217], [3.361, 8.786, 5.791], [5.752, 2.306, 1.635], [4.64, 2.785, 6.273], [5.499, 2.21, 4.062], [4.038, 6.184, 5.108], [8.024, 8.144, 1.566], [6.071, 3.349, 0.643], [0.851, 0.789, 5.478], [1.37, 8.995, 4.816], [2.391, 2.012, 0.975], [3.29, 6.947, 7.459], [8.955, 4.357, 4.117], [5.626, 6.183, 7.025], [2.763, 8.97, 4.595], [3.041, 7.838, 1.54], [6.662, 9.049, 5.006], [2.82, 8.202, 7.025], [3.181, 3.041, 0.341], [1.009, 2.734, 4.721], [5.977, 3.173, 6.482], [1.269, 2.602, 1.779], [4.125, 2.887, 8.653], [4.28, 6.273, 6.552], [5.362, 9.161, 4.796], [7.237, 9.378, 6.225], [2.791, 7.758, 0.167], [8.073, 5.369, 5.958], [5.757, 4.831, 0.942], [7.63, 8.67, 3.975], [8.084, 1.552, 3.956], [7.979, 0.368, 3.142], [7.689, 4.03, 7.985], [4.826, 8.926, 3.431], [8.239, 3.996, 9.251], [7.976, 4.04, 5.248], [2.885, 9.182, 1.973], [7.332, 5.193, 2.784], [5.201, 2.69, 2.759], [7.589, 6.261, 3.762], [3.65, 6.893, 2.4], [8.243, 4.164, 2.847], [8.594, 9.144, 6.103], [9.463, 2.258, 1.545], [1.127, 2.237, 7.958], [8.291, 0.127, 1.824], [5.025, 5.532, 9.412], [3.102, 6.686, 8.84], [0.023, 0.502, 6.647], [2.2, 2.454, 7.02], [7.292, 0.564, 8.601], [3.07, 5.728, 2.876], [5.506, 3.139, 8.811], [8.78, 8.431, 4.939], [1.608, 5.34, 4.756], [2.447, 9.208, 7.903], [6.688, 7.267, 9.073], [2.547, 0.509, 0.878], [1.547, 3.8, 2.604], [7.557, 3.377, 0.73], [6.406, 6.342, 4.733], [5.81, 6.355, 8.5], [5.139, 6.586, 4.298], [6.697, 6.021, 6.047], [0.545, 7.955, 4.642], [2.451, 4.693, 2.066], [9.324, 4.878, 9.4], [6.747, 7.66, 0.878], [6.595, 0.268, 7.367], [4.667, 9.265, 6.001], [8.873, 1.045, 0.864]], "H": [[6.31, 1.39, 1.553], [0.247, 5.148, 0.81], [6.639, 0.458, 9.453], [4.62, 3.606, 2.74], [5.477, 9.432, 2.717], [0.508, 1.165, 3.408], [1.121, 2.794, 8.875], [7.424, 7.708, 8.42], [9.442, 4.032, 6.842], [3.503, 2.662, 4.45], [1.539, 5.23, 5.842], [4.59, 0.148, 8.11], [0.337, 7.412, 7.165], [0.679, 6.433, 3.168], [2.406, 0.641, 7.454], [3.469, 1.054, 3.425]]}}, "structure_relaxed_by_dft": {"cubic_cell_side_angstrom": 9.526, "positions_angstrom": {"C": [[8.691, 4.814, 7.277], [2.499, 9.066, 9.228], [4.451, 2.582, 4.948], [8.45, 3.122, 2.042], [1.675, 2.049, 5.691], [7.035, 3.167, 5.501], [6.43, 3.399, 7.809], [3.411, 9.518, 3.312], [2.994, 5.723, 4.276], [5.179, 9.512, 7.203], [0.017, 1.284, 7.757], [0.076, 1.642, 4.301], [8.814, 5.855, 4.602], [0.618, 6.493, 4.265], [6.159, 7.082, 2.084], [6.392, 5.565, 1.88], [0.997, 4.06, 4.08], [4.898, 7.364, 3.02], [3.616, 2.744, 7.344], [3.066, 4.383, 0.76], [0.204, 7.599, 9.33], [0.304, 6.855, 8.181], [8.507, 1.023, 8.8], [6.937, 2.156, 4.52], [9.188, 7.889, 0.866], [3.731, 5.455, 9.488], [7.44, 7.593, 2.907], [9.384, 5.574, 8.343], [3.329, 8.739, 5.751], [5.64, 2.291, 1.658], [4.632, 2.815, 6.321], [5.487, 2.254, 4.117], [4.077, 6.215, 5.086], [7.976, 8.294, 1.507], [6.109, 3.262, 0.675], [0.827, 0.795, 5.436], [1.348, 9.019, 4.759], [2.403, 1.999, 0.977], [3.298, 6.9, 7.435], [8.978, 4.392, 4.174], [5.654, 6.173, 7.002], [2.744, 8.995, 4.565], [3.03, 7.828, 1.531], [6.648, 9.065, 4.952], [2.788, 8.149, 6.986], [3.209, 3.018, 0.347], [1.021, 2.752, 4.747], [5.981, 3.197, 6.531], [1.339, 2.562, 1.829], [4.146, 2.833, 8.682], [4.294, 6.259, 6.52], [5.347, 9.163, 4.752], [7.215, 9.383, 6.177], [2.782, 7.731, 0.143], [8.096, 5.399, 6.021], [5.869, 4.766, 0.907], [7.632, 8.706, 3.928], [8.08, 1.611, 3.967], [7.913, 0.446, 3.109], [7.694, 3.989, 8.096], [4.813, 8.923, 3.39], [8.268, 3.88, 9.352], [8.014, 4.066, 5.312], [2.868, 9.18, 1.949], [7.386, 5.2, 2.784], [5.226, 2.753, 2.809], [7.62, 6.304, 3.756], [3.67, 6.9, 2.37], [8.285, 4.196, 2.9], [8.574, 9.11, 6.082], [9.491, 2.28, 1.62], [1.124, 2.228, 7.937], [8.053, 0.289, 1.781], [5.079, 5.477, 9.406], [3.143, 6.659, 8.828], [0.008, 0.487, 6.614], [2.204, 2.423, 7.036], [7.232, 0.596, 8.515], [3.093, 5.704, 2.856], [5.527, 3.049, 8.847], [8.762, 8.417, 4.915], [1.638, 5.358, 4.745], [2.411, 9.161, 7.856], [6.713, 7.252, 9.033], [2.527, 0.491, 0.841], [1.6, 3.756, 2.638], [7.679, 2.94, 0.798], [6.443, 6.367, 4.72], [5.871, 6.293, 8.473], [5.175, 6.587, 4.277], [6.714, 6.039, 6.048], [0.543, 7.965, 4.614], [2.486, 4.661, 2.061], [9.253, 4.847, 0.007], [6.723, 7.708, 0.822], [6.549, 0.24, 7.309], [4.641, 9.197, 5.961], [8.52, 1.436, 0.757]], "H": [[5.971, 1.274, 1.512], [0.26, 5.064, 0.918], [6.565, 0.542, 9.37], [4.842, 3.771, 2.812], [5.46, 9.423, 2.668], [0.481, 1.207, 3.385], [1.167, 2.696, 8.902], [7.425, 7.726, 8.372], [9.444, 4.053, 6.971], [3.507, 2.796, 4.467], [1.608, 5.258, 5.838], [4.563, 0.007, 8.088], [0.458, 7.298, 7.205], [0.664, 6.426, 3.161], [2.358, 0.592, 7.401], [3.49, 1.081, 3.367]]}}, "run_times": ["melt and quenches on learned NEPs in LAMMPS, and an anneal on PET-MAD-S 1.6, 6 runs (113 to 114 atoms): 5,713 to 8,437 s each on 4 vCPUs (AMD EPYC).", "r²SCAN+rVV10 relaxation in VASP, 4 runs (113 to 114 atoms): 211 to 474 s each on 16 vCPUs (AMD EPYC, Intel Xeon).", "r²SCAN response to a field in VASP, with no result, 2 runs: 28 to 45 s each on 16 vCPUs (AMD EPYC).", "r²SCAN+rVV10 elastic constants in VASP, 4 runs (113 to 114 atoms): 604 to 760 s each on 16 vCPUs (AMD EPYC).", "HSE06 levels in VASP, 3 runs (113 to 114 atoms): 51 to 98 s each on 16 vCPUs (AMD EPYC, Intel Xeon).", "r²SCAN optical spectrum in VASP, 3 runs (113 to 114 atoms): 278 to 309 s each on 16 vCPUs (AMD EPYC).", "r²SCAN response to a field in VASP (114 atoms): 1,253 s on 16 vCPUs (AMD EPYC).", "r²SCAN+rVV10 force constants in VASP (114 atoms): 321 s on 16 vCPUs (Intel Xeon)."]}